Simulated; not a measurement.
{"formula": "KNa2CrO4", "space_group": "I222", "property": "Bader charges", "method": {"name": "r²SCAN+U (U = 1 eV on Cr), with Bader's analysis of the density", "program": "our DFT code", "known_error": "In our tests on over 100 crystals, our DFT code's and VASP's mean charges of an element differed by 0.01 e in the median, and by about 0.3 e at most, in perchlorates, where our DFT code's match a calculation with all the electrons."}, "notes": ["A Bader charge is not an oxidation state: in a salt it's usually smaller, and in an alloy it also counts how the atoms share the space.", "Our own script averages the atoms' charges, and gives any maximum of the density on a bond between two like atoms of a non-metal or metalloid to those atoms.", "The remaining notes are on the crystal's structure and ground state.", "r²SCAN+U can choose the wrong magnetic order, or give one to a crystal that really has none.", "With a U, an order of the d orbitals can distort a crystal far more than it really does."], "structure": {"cell": {"a": 5.728, "b": 5.742, "c": 7.183}, "sites": [["K", "2a", 0, 0, 0], ["Na", "4j", 0, 0.5, 0.2462], ["Cr", "2c", 0, 0, 0.5], ["O", "8k", 0.1726, 0.1768, 0.368]], "relaxed_in": "r²SCAN+U (U = 1 eV on Cr)", "starting_structure": "a calculated one from the Alexandria database"}, "values": {"mean_charges_e": {"K": 0.85, "Na": 0.88, "Cr": 2.08, "O": -1.17}, "mean_basin_volumes_Å3": {"K": 19.4, "Na": 9.0, "Cr": 7.7, "O": 18.3}}, "ground_state": {"method": "r²SCAN+U", "program": "our DFT code", "energy_above_hull_meV_per_atom": 2, "magnetic_order": "antiferromagnetic"}, "notes_on_the_results": {"notes": ["The remaining notes are on the crystal's structure and ground state.", "The crystal's structure is within 0.1 Å of space group I-42m.", "The crystal's relaxation began in space group I-42m with 8 atoms in the primitive cell, and didn't keep that symmetry.", "In our tests on oxides of tetravalent or pentavalent Cr, so narrow a gap in r²SCAN with a U was typically a quarter of HSE06's. So it may be several times too narrow, though the only one that we could set against measurement was too wide."]}, "run_times": {"this_property": ["Our DFT code, r²SCAN+U single point with Bader charges (16 atoms, 192 k-points, spin-polarised): 53 s on 16 vCPUs (Intel Xeon)."]}}